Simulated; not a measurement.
{"formula": "CuPdOSe", "space_group": "P4/nmm", "property": "optical response and colour of a metal", "method": {"name": "r²SCAN", "program": "dft", "known_error": "In our tests on 21 metals, its reflectance near 633 nm missed the measured one by 4 percentage points in the median, but by 19 to 28 in copper, TiN and AuAl₂, and in an earlier test by 38 in VN."}, "notes": ["The spectrum is that of independent particles, without local fields or spin–orbit coupling. The free electrons' damping isn't calculated, but taken as 0.1 eV. The transitions between bands are smeared by 0.1 eV, and their lifetimes, which would smooth peaks and dips, are left out.", "A reflectance is a flat surface's at normal incidence, and the colour is that of its mirror reflection in daylight. They and ε are means over polarisations. The film is free-standing and has that mean ε, and the sunlight is AM1.5G. The sphere is far smaller than the wavelength, and a value for a range is a mean over photon energy. The dip is the lowest clear local minimum from 390 to 750 nm, and its place is only rough.", "r²SCAN puts the filled d bands of Cu too high, so any transitions from them begin too low, in a true metal by some tenths of an eV.", "The lowest plasmon is taken as the first energy at which ε₁ rises through zero with an ε₂ under 2, or under 5 if that zero is sharp. The strongest peak of energy loss can lie far higher. Over 8 eV ε₁ often grazes zero, so the plasmon can be many eV wide, and another zero could have counted. Its energy hasn't been tested against measurement."], "structure": {"origin_choice": 2, "cell": {"a": 4.325, "c": 6.58}, "sites": [["Cu", "2c", 0.25, 0.25, 0.2305], ["Pd", "2a", 0.75, 0.25, 0], ["O", "2c", 0.25, 0.25, 0.5105], ["Se", "2c", 0.25, 0.25, 0.7688]], "relaxed_in": "r²SCAN", "starting_structure": "a calculated one from the Open Quantum Materials Database"}, "values": {"unscreened_plasma_energy_of_free_electrons_eV": 3.37, "polarisation_of_plasmon_and_onset": "none, as they are those of the mean ε", "lowest_plasmon_eV": 12.76, "interband_onset_eV": null, "reflectance_percent": {"450 nm": 53, "550 nm": 44, "633 nm": 48, "650 nm": 49}, "permittivity_at_633_nm": {"ε1": 2.4, "ε2": 15}, "dip_in_reflectance": {"wavelength_nm": 520, "reflectance_percent": 43}, "interband_ε2": {"0.5 eV": 11, "0.75 eV": 12, "1 eV": 17, "1.25 eV": 17, "1.5 eV": 18, "2 eV": 14, "3 eV": 9.3, "5 eV": 4.2}, "colour_CIELAB": {"L*": 73, "a*": 6, "b*": -6, "C*": 9}, "sunlight_absorbed_by_an_opaque_piece_percent": 52, "daylight_through_a_10_nm_film_percent": 31, "width_of_hyperbolic_range_eV": 0.0, "absorption_of_a_small_sphere_in_water_um2_per_um3": {"400 to 700 nm": 19, "700 to 1350 nm": 6.3}, "mean_interband_ε2_from_800_to_2500_nm": 15}, "ground_state": {"method": "r²SCAN", "program": "dft", "energy_above_hull_meV_per_atom": 476, "magnetic_order": "none"}, "notes_on_the_results": {"notes": ["The free electrons' plasma energy is 3.37 eV (3.4 across c and 3.3 along c). The mean ε₁ first rises through zero at 0.70 eV, but with an ε₂ of 13 that is too damped to count as a plasmon. The lowest zero that is sharp, or has little loss, is the plasmon at 12.76 eV. By axis, the lowest plasmons are: none under 8 eV (a zero at 0.70 eV is too damped) across c and 7.16 eV (a zero at 0.72 eV is too damped) along c.", "Up to 8 eV, the mean ε₂ of the transitions between bands has local peaks of 18 at 1.5 eV, 17 at 2.6 eV and 5.1 at 6.7 eV. It is already over 1 at 0.3 eV, the lowest energy that is looked at, so no onset is given. A clear window, in which it stays under 1 just above the plasmon, is looked for only where the plasmon lies under 5 eV.", "At 633 nm, by axis, ε is −1.5 + 13i across c and 10 + 19i along c.", "The absorption of a small sphere of it in water has no strong, clear peak between 0.5 and 5 eV, but rises to 53 μm² per μm³ by 5 eV. The sphere's plasmon needs ε₁ near −3.5 and a small ε₂.", "From 3.78 eV to 4.90 eV, ε₁ is negative for one polarisation and positive for another, and that is the widest of several such stretches. But to count as hyperbolic it has to be larger in size than ε₂ in both, and no such range is 0.05 eV wide. Within that stretch it comes nearest at 3.96 eV, where ε is 1.1 + 4.7i across c and −1.7 + 6.2i along c."]}, "run_times": {"this_property": ["r²SCAN single point with independent-particle optics (8 atoms, 490 k-points, 245-point k-mesh for the optics, 108 bands, k·p interpolation between the k-points): 46 s on 4 vCPUs (AMD EPYC)."]}}